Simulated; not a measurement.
{"formula": "LiH", "space_group": "Fm-3m", "property": "the optical frequencies, with the atoms that move in each", "method": {"name": "lattice dynamics at Γ, starting from the crystal as relaxed in MS2", "program": "VASP 6.6.1", "run_in": "MS2", "as_run": ["VASP calculated the vibrations at Γ from displacements in MS2, for the relaxed crystal."], "in_general": "The harmonic frequencies at the zone centre of the primitive cell are calculated in the ground state's own method and magnetic order, for a metal or an insulator. They leave out the longitudinal shift, anharmonicity and the rest of the zone, so they can't show that a crystal is stable. Against 15 or more crystals' measurements, r²SCAN's and HSE06's highest frequency was typically 2 or 3% off, more if soft. Our DFT code gives the force constants, or VASP the forces on displaced atoms, from which our own scripts take them. The scripts impose the crystal's symmetry and the acoustic sum rule, and find the modes."}, "notes": ["VASP calculated the vibrations at Γ from displacements in MS2, for the relaxed crystal."], "values": {"lowest_optical_vibration_at_Γ_in_cm⁻¹": 631, "highest_vibration_at_Γ_without_the_longitudinal_shift_in_cm⁻¹": 631}, "structure": {"cell": {"a": 3.965}, "sites": [["Li", "4a", 0, 0, 0], ["H", "4b", 0.5, 0.5, 0.5]], "relaxed_in": "MS2", "starting_structure": "a measured one, of the deuterated compound, from the Crystallography Open Database"}, "notes_on_the_results": {"notes": ["Optical vibrations at Γ in cm⁻¹: 631 (×3). Its kinetic energy is 87% H and 13% Li. In a polar crystal these are the transverse frequencies.", "Each element's frequency in cm⁻¹, if one of its atoms moved in every primitive cell, all in step, with the other atoms held, as a root mean square over sites and directions: Li 225 and H 590. That leaves out the forces between an atom and its own copies, the nearest 2.8 Å away, so an atom that moved alone could be far faster. The root mean square of all the frequencies at Γ, with the three acoustic ones as zero, is 446 cm⁻¹."]}, "run_times": {"this_calculation": ["VASP, MS2 forces in one displaced cell for Γ phonons, 4 runs (2 atoms, 8×8×8 k-mesh): 15 s to 3.5 min each on 16 vCPUs, summing to 4.3 min."]}}